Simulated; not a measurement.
{"formula": "AgGaGeS4", "space_group": "I-4", "property": "point defect", "of": {"defect": "F on S's site"}, "method": {"name": "r²SCAN supercell at one k-point, searched from several starting structures in PBEsol, corrected for its size, and set against HSE06's band edges", "program": "VASP 6.6.1, with our DFT code for the band edges and the permittivity, and pydefect 0.10.1 for the correction"}, "notes": ["Charges from +1 to −1 were calculated, in a supercell of 56 atoms whose images lie 11.5 Å apart. There, at one mean-value k-point, away from Γ, VASP relaxed eleven defect structures with PBEsol, and then, with r²SCAN, the best at each charge that the defect held. A relaxation stops, often at its first step in the second functional, once it is predicted to gain under 4 meV more in the first or 8 meV in the second, and that gain is counted. One that runs out of steps may have up to 50 meV left. The size correction (after Kumagai and Oba) uses a static permittivity of 8.4 to 8.8 by axis.", "The remaining notes are on the crystal's structure and ground state.", "r²SCAN puts Cu's and Ag's filled d levels too high, so such a compound's gap is typically 0.6 to 1.1 eV too narrow, and can close."], "caution": "Some of these results are doubtful; see the notes after them.", "structure": {"cell": {"a": 5.737, "c": 9.675}, "sites": [["Ag", "2a", 0, 0, 0], ["Ga", "2b", 0, 0, 0.5], ["Ge", "2c", 0, 0.5, 0.25], ["S", "8g", 0.2187, 0.2435, 0.3646]], "relaxed_in": "r²SCAN", "starting_structure": "a calculated one from the Alexandria database"}, "values": {"host_band_gap_eV": 3.07, "stable_charges": [1, -1], "transition_levels": [{"charges": "+1/-1", "above_valence_band_eV": 1.56, "below_conduction_band_eV": 1.51}], "formation_energy_with_fermi_level_at_valence_band_top_eV": {"+1": -0.2, "0": 1.5, "-1": 2.92}, "formation_energy_with_fermi_level_in_mid_gap_eV": 1.34, "growth_for_these_energies": {"favours_the_defect": "most", "chemical_potentials_from_elements_at_0_K_eV": {"F": -3.43, "S": -0.6}, "in_equilibrium_with": ["elemental Ag", "elemental Ge", "solid GeS₂ from the Materials Project", "solid GaF₃ from the Materials Project"]}, "capture_of_a_carrier": {"charge_before": 0, "captures": "electron", "zero_phonon_line_eV": 1.65, "relaxation_energy_eV": 1.09, "mean_phonon_energy_meV": 29, "huang_rhys_factor": null, "classical_barrier_to_nonradiative_capture_eV": 0.07, "emission_peak_if_radiative_eV": null, "emission_width_at_300_K_eV": null}}, "ground_state": {"method": "r²SCAN", "program": "our DFT code", "energy_above_hull_meV_per_atom": 0, "magnetic_order": "none"}, "notes_on_the_results": {"notes": ["Aligned by the mean electrostatic potential, HSE06's valence-band top lies 0.52 eV below r²SCAN's, and its conduction-band bottom 0.22 eV above r²SCAN's, whose gap is 2.33 eV with the supercell's settings. Unless it is said below, a deep level stays put while those edges move, so its depth changes by that edge's shift.", "The level (+1/−1) takes more than one electron at once (negative U), and there the charge 0 lies 0.14 eV higher.", "At a charge of +1, it has 1 Ge at 1.95 Å and 1 Ga at 2.04 Å, where S had 1 Ge at 2.23 Å, 1 Ga at 2.29 Å and 1 Ag at 2.55 Å (of which 1 Ag is now 3.55 Å away), and lies 0.8 Å off the site. At a charge of −1, it has 1 Ga at 1.81 Å and 1 Ag at 2.62 Å, where S had 1 Ge at 2.23 Å, 1 Ga at 2.29 Å and 1 Ag at 2.55 Å (of which 1 Ge is now 2.87 Å away), and lies 1.0 Å off the site.", "At a charge of 0 the defect can capture an electron from the conduction-band bottom, which frees 1.65 eV. The atoms then move, by 10.3 amu^½ Å in mass-weighted distance, and give 1.09 eV to phonons, so the emission peaks at 0.56 eV. Of that relaxation, 0.10 eV is the correction for the cell's size, mostly for the ions' polarisation beyond it. The motion and its forces are only those within the cell. By the forces that set off that motion, the phonons' mean energy is 29 meV, and so the Huang–Rhys factor is 38. That makes the band 0.42 eV wide at half its height in the cold, and 0.59 eV at 300 K. The two states' parabolas cross 0.07 eV up, which is the classical barrier to capture without light. Any error in HSE06's gap passes into these energies. This capture is at the level (0/−1), 1.42 eV above the valence-band top and 1.65 eV below the conduction-band bottom. That isn't among the levels above, since the state at a charge of 0 misses being stable by 0.14 eV where it comes nearest. In that state, with one unpaired electron and 58% of the atoms' spin on one Ge and one S, it has 1 Ga at 1.83 Å, where S had 1 Ge at 2.23 Å, 1 Ga at 2.29 Å and 1 Ag at 2.55 Å (of which 1 Ag is now 2.93 Å away and 1 Ge is now 2.57 Å away), and lies 0.7 Å off the site. Stiff modes rule the phonons' mean energy, and far softer ones the atoms' motion, so that Huang–Rhys factor can't be trusted. By these energies so much of what the capture frees goes to phonons that it would hardly give light, so its peak and width are only for information. The electron is taken from its band's edge, though by this method it first traps itself in this crystal, by perhaps 0.24 eV, which would lower the zero-phonon line by as much. In our tests in GaN, this method's emission peaks were 0.15 to 0.9 eV too low.", "F₂ is taken as no richer than at 1000 K and 1 bar, and all else is at 0 K. With the Fermi level less than 0.20 eV above the valence-band top, or less than 0.15 eV below the conduction-band bottom, its energy is below zero, so it would form until it had pushed the Fermi level back.", "Only the nearest neighbours are listed, so longer bonds may be left out. HSE06 often makes so wide a gap too narrow, by a few tenths of an eV or, in the widest, by over 2 eV, so levels may lie further from one edge or both than is given, and one just inside the true gap may be missed. The edges' error also passes into the formation energies of charged states, and of those with a shallow or localised carrier.", "The remaining notes are on the crystal's structure and ground state.", "Learned potentials relaxed some other structures of this formula and put them higher, and DFT didn't calculate them, so one may still be lower."], "on_the_method": {"known_error": "Twenty donors' levels were 0.15 eV from measured ones on average, but the seven deeper than 0.1 eV were 0.4 off and the worst 1.4; formation energies were 0.5 eV off for Schottky and Frenkel pairs, nearly all in halides, and a like calculation of neutral oxygen vacancies was 0.8 eV off."}}, "run_times": {"this_property": ["Our DFT code, r²SCAN single point (7 atoms, 4×4×4 k-mesh): 5 s on 4 vCPUs (AMD EPYC).", "Our DFT code, HSE06 single point with band energies (7 atoms, 4×4×4 k-mesh, bands at 3 k-points): 47 s on 16 vCPUs (AMD EPYC).", "Our DFT code, r²SCAN single point with band energies (7 atoms, 5×5×5 k-mesh, bands at 4 k-points): 8 s on 4 vCPUs (AMD EPYC).", "Our DFT code, r²SCAN DFPT Γ-point phonons, permittivity and Born charges with their ground state (7 atoms, 5×5×5 k-mesh, further k-points of its own for the field's response): 24 s on 16 vCPUs (AMD EPYC).", "pydefect, finite-size charge corrections, 15 runs: 2 to 4 s each on 4 vCPUs, summing to 42 s.", "Its runs, timed or not, include those on the perfect crystal, and any on an element, but not those behind its hull of competing phases."]}}